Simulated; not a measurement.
{"material": "amorphous Hf₇₅Ti₁₆Sr₉ oxide", "nominal_atomic_percent": {"Hf": 25.77, "O": 65.64, "Sr": 3.09, "Ti": 5.5}, "how_its_cells_were_made": "The learned potential PET-MAD-S 1.6 cooled 6 melts of about 101 atoms (starting temperature 4100 to 4400 K) at 91 to 96 K/ps, with its pressure corrected to DFT's, to 45% of their starting temperature, and then to 300 K in a few ps. VASP, in r²SCAN+rVV10 without spin, then relaxed each glass's atoms and volume at 0 K. Springs kept the hot anions from pairing. So fast a quench leaves more disorder than a real glass has, and the composition may really crystallise or unmix.", "cell": "Number 2 of 6. One cell's values scatter about the glass's.", "atoms_in_the_cell": {"Hf": 26, "O": 65, "Sr": 3, "Ti": 5}, "structure": {"method": "A learned potential's quench, last relaxed in r²SCAN+rVV10 by our DFT code.", "cubic_cell_side_angstrom": 10.822, "positions_angstrom": {"Hf": [[0.43, 8.9, 2.94], [10.17, 1.3, 3.66], [4.69, 3.17, 2.51], [3.27, 6.54, 2.92], [7.4, 3.06, 8.84], [6.8, 10.68, 7.74], [1.6, 7.59, 8.77], [10.65, 4.25, 8.57], [8.31, 3.57, 1.84], [9.93, 4.39, 5.32], [5.66, 7.91, 5.42], [1.04, 6.75, 5.48], [9.78, 1.04, 7.49], [6.15, 6.77, 1.85], [9.76, 1.26, 0.12], [8.93, 9.42, 5.24], [2.96, 9.06, 0.31], [5.0, 0.84, 10.76], [9.13, 9.02, 9.43], [7.79, 10.18, 2.03], [1.58, 2.79, 6.51], [0.98, 3.93, 2.75], [5.51, 8.15, 9.1], [4.47, 2.12, 7.45], [0.01, 6.26, 0.58], [7.86, 5.9, 9.99]], "O": [[0.3, 5.39, 4.07], [10.15, 0.03, 9.23], [4.67, 9.67, 10.08], [10.42, 7.4, 2.15], [1.0, 0.76, 7.25], [7.5, 7.19, 8.38], [7.93, 4.92, 5.5], [0.84, 4.85, 6.64], [5.58, 0.8, 6.28], [1.1, 5.68, 9.36], [7.14, 9.63, 9.39], [1.96, 7.86, 3.81], [6.65, 3.28, 2.77], [10.75, 8.58, 5.09], [7.6, 5.45, 1.34], [8.49, 4.76, 8.09], [9.65, 4.94, 10.23], [2.89, 5.71, 4.88], [1.17, 0.27, 3.54], [5.34, 6.33, 6.55], [3.34, 3.88, 7.13], [3.38, 0.24, 1.0], [9.21, 7.41, 10.61], [9.16, 3.17, 3.84], [1.38, 9.81, 1.44], [4.79, 3.87, 4.62], [1.48, 7.66, 0.06], [4.37, 9.4, 4.76], [9.07, 10.17, 0.46], [8.05, 2.57, 0.11], [7.85, 1.6, 7.32], [5.62, 9.07, 7.21], [3.69, 7.34, 9.3], [4.87, 1.34, 3.52], [3.45, 1.3, 9.05], [8.73, 1.3, 2.16], [2.14, 7.71, 6.82], [6.26, 0.22, 1.26], [0.74, 2.85, 4.58], [4.01, 7.83, 1.56], [6.15, 7.05, 10.68], [6.0, 1.37, 8.98], [5.2, 6.88, 3.76], [5.93, 3.44, 7.3], [7.21, 8.32, 2.33], [7.65, 7.82, 5.56], [10.24, 4.53, 1.71], [10.18, 2.94, 6.74], [2.61, 2.64, 2.4], [1.06, 1.17, 10.76], [10.6, 8.2, 8.38], [7.11, 10.31, 4.33], [9.63, 0.56, 5.45], [4.59, 5.17, 1.93], [8.65, 9.91, 7.25], [9.56, 2.43, 9.12], [3.11, 1.55, 6.08], [6.4, 4.5, 9.75], [4.71, 2.71, 0.56], [2.05, 9.73, 9.26], [0.19, 2.08, 1.88], [1.91, 5.47, 1.79], [9.84, 6.39, 6.28], [9.52, 9.99, 3.31], [1.29, 2.87, 8.58]], "Sr": [[2.16, 10.03, 5.72], [3.93, 4.94, 10.29], [6.96, 2.76, 5.13]], "Ti": [[1.7, 0.72, 9.08], [5.36, 0.07, 4.57], [4.25, 4.94, 5.89], [1.83, 0.93, 1.81], [8.12, 6.23, 6.75]]}}, "density": {"method": "The volume that VASP's r²SCAN+rVV10 gave after the learned potential's quench.", "known_error": "It was 4% from the measured density (root mean square) in 45 oxide glasses and dense films.", "g_per_cm3": 8.1}, "thermal_conductivity": {"method": "Calculated by the harmonic theory of Allen and Feldman, in r²SCAN+rVV10 without spin, by our plane-wave PAW DFT code. That relaxed the cell's atoms again at its volume, to 0.003 eV/Å, and found its force constants by perturbation theory, at 500 eV and Γ. They were interpolated to 4×4×4 wavevectors, with the long-ranged forces of the Born charges. A mode's diffusivity sums its couplings to the others by the heat flux, and we gave that sum's delta function a Gaussian's standard deviation of 1.1 meV, which is four spacings of the lower half of the modes. The modes have Bose–Einstein statistics, and the structure is frozen at every temperature. Anharmonicity, the long free paths of sound waves, any electrons' heat and a film's interfaces are left out.", "known_error": "It usually reads low, and it failed its check on films. For about 55 bulk oxide glasses at room temperature, it gave a median 0.8 of the measured value, and 0.65 to 1.1 for eight in ten. About a quarter of those were measured as diffusivities, which we multiplied by our own heat capacities. For 19 oxide and nitride films the median was 0.8 too, but that range was 0.5 to 1.6, and it predicted the changes between one laboratory's films no better than assuming none. In–Zn and In–Ga–Zn oxides read 0.45 to 0.75, and no oxide of Hf or Zr could be checked. Other temperatures are nearly unchecked, and the cold values can be much lower still, as Si₃N₄'s was at 100 K.", "at_300_k_w_per_m_k": 0.809, "along_x_y_and_z_at_300_k_w_per_m_k": [0.805, 0.856, 0.766], "by_temperature_w_per_m_k": {"100 K": 0.397, "150 K": 0.55, "200 K": 0.665, "250 K": 0.749, "300 K": 0.809, "400 K": 0.885, "500 K": 0.928, "600 K": 0.953}}, "dielectric_response": {"method": "Perturbation theory in r²SCAN+rVV10 by our DFT code, on a shifted 2×2×2 mesh, with the ions' part from the harmonic modes at Γ. One soft mode can dominate that part in a cell.", "known_error": "These weren't themselves checked against measurements. In 356 oxide cells both constants were a median 2% above those of a method in VASP, whose static constant erred by about 25% against measured oxides. That one was 1.6 to 1.8 times too high for five of nine films with much La or Zr, and only 0.4 to 0.6 of the four highest measured constants, those of Nb₂O₅, SrTa₂O₆, LaLuO₃ and a bismuth borate.", "electronic_dielectric_constant": 4.29, "static_dielectric_constant": 18.1, "mean_born_charges_e": {"Hf": 4.98, "O": -2.47, "Sr": 2.69, "Ti": 4.54}}, "run_times": ["r²SCAN+rVV10 relaxation, perturbation theory with a field and Allen–Feldman sums in our DFT code (99 atoms): 812 s on 16 vCPUs (AMD EPYC)."]}